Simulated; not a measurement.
{"step": "SiBrI3* → SiBrI2* + I*", "face": "hexagonal MoSi₂(10-11)", "about": "Part of a network of reactions for the thermal atomic layer deposition of MoSi2 on itself. The slab was cut from the crystal at rev-vdW-DF2's lattice (a = 4.612, c = 6.600 Å), and is 6.8 Å thick, with its lowest 45% of atoms held and Si outermost. In rev-vdW-DF2 it had the lowest surface energy, by only 0.7%, of 24 endings of 6 low-index faces that aren't polar, each in its smallest cell, at chemical potentials midway between those of the film's equilibria with its two neighbouring solids. In rev-vdW-DF2's tests of this slab with Cl, CO and an adatom, a finer k-mesh than the energies' moved an energy of adsorption by up to 0.02 eV (1.5%), a wider cell (where the site was the same) by 0.02 eV (1.3%), and more held layers by 0.03 eV (2.0%), where the percentages are of those energies' mean size. The solid MoSi2 of a cycle's reactions is the usual form, against which this one's static energy is +0.028 eV an atom in rev-vdW-DF2. The film is taken to be this form of the crystal, though it may grow in another, or be amorphous.", "method": "Plane-wave PAW DFT in our DFT code. rev-vdW-DF2 made the structures and vibrations, from starts that learned potentials proposed, and r²SCAN+rVV10, optB88-vdW and RPBE are single points on those structures. optB88-vdW is close kin to rev-vdW-DF2, so their agreement shows little, and RPBE has no dispersion, so it binds large fragments too weakly. A star marks what is adsorbed. Each fragment is alone in its cell on a clean face, where a film that grows is crowded and rough. Energies are electronic, with no zero-point energy unless they say so. The slab is Mo18Si42, with its lowest 27 atoms held, in a cell of 1.07 nm² by 25 Å, with a dipole correction. Its k-mesh is 2×2 shifted for structures and 3×3 for energies, which are extrapolated from a Gaussian smearing of 0.2 eV. Each energy had a search for lower electronic states. rev-vdW-DF2's also tested for a magnet, and the other methods have spin only where it found one. Wavenumbers are with the slab held still, so by the reduced mass the stretch of a bond to one of its atoms is too low, by up to about half where that atom is much the lighter. Reactants and products are each at their lowest found, and apart, from runs that aren't among those timed here. For a metal complex that any cycle doses, a whole silane, H2, O2, O3 and N2O, that is only among the forms in which it lands from the gas. Free molecules and solids were relaxed in rev-vdW-DF2 too, in cells and meshes of their own, and each method has one cutoff for them and the slab. Atoms count as bonded within 1.22 times the sum of their covalent radii plus 0.1 Å, and hollows of different stacking aren't told apart.", "search": "The learned potential PET-MAD began 18 scans and 40 guesses with the bonds half made, and refined the lowest, which it also tried at 24 other places. Another learned potential climbed from 32 copies of the lowest tops. DFT tried 3 of the lowest paths, and a lower one may exist. Moves between sites and conformers are taken to be faster than the step. One calculator jumped between all these structures, which is the likely cause of any warning on its trajectory's energy.", "known_errors": ["Against 15 barriers of small molecules on Ru, Rh, Ir and NiAl, derived from measurements (three are those of functionals that match molecular beams, one of them RPBE), the mean absolute error was 0.41 eV (46% of the mean size) in rev-vdW-DF2, 0.50 (55%) in r²SCAN+rVV10, 0.35 (39%) in optB88-vdW and 0.16 (18%) in RPBE. On average rev-vdW-DF2 put the 7 from the gas 0.56 eV (77%) too low, the 5 splittings on the surface 0.29 eV (31%) too low and the 3 recombinations 0.28 eV (22%) too high. In rev-vdW-DF2, 29 differences between them of over 0.2 eV (0.87 on average) were 58% off, and 86% had the right sign. So rev-vdW-DF2 missed our pass mark (0.2 eV and 25%, with differences under 50% off and 85% right in sign). RPBE met it. Trends between faces are barely tested. No measured case had a halogen, a precursor or a large ligand, or was on Mo or a silicide.", "A random 162 steps were searched again on PET-MAD alone, about three times as hard and from another seed. In rev-vdW-DF2 its top was over 0.1 eV lower (about 14% of a typical barrier) in 24, and that much higher in 11. Only 10 of the lower ones were converged saddles that lead to the products, and those were at most 0.5 eV lower.", "As a test of the program alone, VASP made r²SCAN+rVV10 single points on the same structures for 1099 steps of smaller fragments without spin. Its barriers differed from our DFT code's by a mean 0.004 eV (0.6% of their mean size), and by at most 0.03."], "outcome": "The top is a saddle that was converged on DFT's forces, with a negative curvature along its mode. DFT relaxations from its two sides gave the structures before and after it. Those could stop at 0.05 eV/Å, so either may be a shelf and no true minimum.", "top_above_the_reactants_eV": {"r²SCAN+rVV10": 0.61, "optB88-vdW": 0.49, "RPBE": 0.59}, "top_above_the_free_molecule_eV": {"r²SCAN+rVV10": -0.12, "optB88-vdW": -0.37, "RPBE": 0.92, "signs": "differ, but only by RPBE's"}, "reaction_energy_eV": {"rev-vdW-DF2": -1.49, "r²SCAN+rVV10": -1.67, "optB88-vdW": -1.39, "RPBE": -0.82, "range": "0.85 eV, 63% of their mean size (0.28 eV without RPBE)", "signs": "agree"}, "rates": {"about": "By transition-state theory, at kT/h over the highest in free energy of the top and the two sides, with no tunnelling, diffusion or count of equivalent paths. Where two fragments meet, a constant is per site, and is to be multiplied by both coverages. The adsorbate's atoms vibrate harmonically on a rigid slab, with imaginary modes and those under 50 cm⁻¹ raised to that, which understates the entropy of what is loosely bound.", "°C": [200, 300, 400], "forward": {"rev-vdW-DF2_zero_point_change_to_the_top_eV": -0.03, "rev-vdW-DF2_prefactor_over_the_top_at_300_°C_per_s": "8.7e+12", "log10_rate_constant_per_s": {"rev-vdW-DF2": [8.5, 9.3, 9.9], "r²SCAN+rVV10": [6.7, 7.8, 8.6], "optB88-vdW": [7.9, 8.8, 9.5], "RPBE": [6.9, 8.0, 8.7], "range": [1.8, 1.5, 1.3], "range_without_RPBE": [1.8, 1.5, 1.3]}}, "backward": {"rev-vdW-DF2_zero_point_change_to_the_top_eV": -0.02, "rev-vdW-DF2_prefactor_over_the_top_at_300_°C_per_s": "1.6e+13", "log10_rate_constant_per_s": {"rev-vdW-DF2": [-7.2, -3.6, -1.1], "r²SCAN+rVV10": [-10.9, -6.7, -3.7], "optB88-vdW": [-6.7, -3.2, -0.7], "RPBE": [-1.7, 1.0, 2.8], "range": [9.2, 7.7, 6.5], "range_without_RPBE": [4.2, 3.5, 3.0]}}, "from_the_gas": {"about": "Of an ideal gas that is trapped at every collision, and then either leaves or takes this step, on 15 sites a nm².", "collisions_per_site_and_s_at_10_Pa": [3700.0, 3300.0, 3100.0], "log10_chance_per_collision": {"rev-vdW-DF2": [-2.0, -2.3, -2.5], "r²SCAN+rVV10": [-3.8, -3.8, -3.8], "optB88-vdW": [-1.2, -1.7, -2.0], "RPBE": [-14.8, -12.9, -11.6], "range": [13.6, 11.2, 9.6], "range_without_RPBE": [2.6, 2.1, 1.8]}}}, "in_rev-vdW-DF2": {"apart": {"SiBrI3*": "no bond to the slab", "SiBrI2*": "Si to 1 Si; I to 1 Mo and 1 Si", "I*": "I to 1 Mo and 1 Si"}, "along_the_path": {"before": {"eV_against_the_top_on_the_structures_mesh": -0.01, "parting_Si2–I3_Å": 2.71, "bonded": "I to 2 Si"}, "top": {"eV_against_the_top_on_the_structures_mesh": 0.0, "parting_Si2–I3_Å": 2.87, "bonded": "I to 2 Si"}, "after": {"eV_against_the_top_on_the_structures_mesh": -0.5, "parting_Si2–I3_Å": 4.57, "bonded": "I to 2 Si; I to 1 Si (×2)"}}, "at_the_top": {"bonds_to_the_slab_Å": {"I3–Si(s)": [2.71, 2.89]}, "own_bonds_Å": {"Br1–Si2": 2.26, "Si2–I3": 2.87, "Si2–I4": 2.57, "Si2–I5": 2.55}, "bader_charge_e": -0.31, "bader_charges_e": {"Br1": -0.59, "Si2": 1.18, "I3": -0.22, "I4": -0.33, "I5": -0.34}, "work_function_eV": {"clean": 5.07, "with_it": 5.02}, "largest_move_of_a_slab_atom_Å": 0.33, "wavenumbers_cm-1": "18i 10 21 24 26 33 48 56 59 69 89 103 262 305 394", "structure_Å": "Br1 0.00 0.00 5.75; Si2 0.10 0.09 3.50; I3 2.20 -1.38 2.20; I4 -2.14 -0.77 2.60; I5 0.42 2.53 2.83; Si(s) 1.65 -0.20 -0.17; Si(s) 3.72 -2.31 -0.07"}}, "notes": ["SiBrI3* is taken as it lands from the gas, with no full bond from its Si to the slab. A form with one may be much lower, and may be the one in which it lands on another face.", "In RPBE the reactant lies above the free molecule at this structure, so that method's rates here mean little."], "doubts": ["Some of these results are doubtful; see the notes after them."], "notes_on_the_results": {"doubts": ["SiBrI2* moves an atom of the slab by 1.08 Å, so it doesn't simply lie on the face as that was cut.", "I* moves an atom of the slab by 0.85 Å, so it doesn't simply lie on the face as that was cut."]}, "run_times": ["a search for a fragment's poses with the learned potential PET-MAD (65 atoms): 462 s on 16 vCPUs (Intel Xeon).", "a search for a step's saddles with the learned potential PET-MAD (65 atoms): 1,082 s on 16 vCPUs (Intel Xeon).", "rev-vdW-DF2 search for a saddle and its ends in our DFT code, with the learned potential PET-MAD choosing the steps, 2 runs (65 atoms): 941 to 1,360 s each on 16 vCPUs (Intel Xeon).", "rev-vdW-DF2 relaxation of a slab in our DFT code (60 atoms): 35 s on 16 vCPUs (Intel Xeon).", "rev-vdW-DF2 single point on a slab in our DFT code, with a search for lower electronic states, 3 runs (60 to 65 atoms): 21 to 279 s each on 16 vCPUs (AMD EPYC, Intel Xeon).", "r²SCAN+rVV10 single point on a slab in our DFT code, with a search for lower electronic states, 2 runs (60 to 65 atoms): 85 to 94 s each on 16 vCPUs (AMD EPYC, Intel Xeon).", "optB88-vdW single point on a slab in our DFT code, with a search for lower electronic states, 2 runs (60 to 65 atoms): 38 to 66 s each on 16 vCPUs (Intel Xeon).", "RPBE single point on a slab in our DFT code, with a search for lower electronic states, 2 runs (60 to 65 atoms): 33 to 46 s each on 16 vCPUs (Intel Xeon).", "searches for saddles and their ends with a learned potential, and not DFT (65 atoms): 28 s on one shared H100.", "rev-vdW-DF2 force constants of an adsorbate by finite differences in our DFT code (65 atoms): 226 s on 16 vCPUs (AMD EPYC)."]}